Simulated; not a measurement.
{"formula": "Hf2ON2", "space_group": "I4/mmm", "property": "large polarons", "method": {"name": "r²SCAN, by Fröhlich's model and Feynman's solution of it, from the band masses, the Born charges and the vibrations at Γ", "program": "dft", "known_error": "In our tests on six simple semiconductors and halides, the electrons' coupling lay within 20% of the value that follows from measurements in five (listed by Devreese, arXiv:cond-mat/0004497) and was half of it in CuCl (whose measured phonon we took from memory), and holes, edges of d or f bands and compounds of Pb, Bi or Po weren't tested."}, "notes": ["Spin–orbit coupling is left out. Where the edge is made of the p, d or f levels of Hf, it can change a mass severalfold, and the other values change with the mass.", "Masses are in electron masses, at the polar phonons' energy from each band edge, and α is the Fröhlich coupling. The model leaves out short-range forces, which can trap a carrier whatever its α.", "Here k is in the reciprocal vectors of the cell that is given.", "The remaining notes are on the crystal's structure and ground state.", "The gap in r²SCAN is typically 20 to 30% too narrow, by our tests."], "structure": {"cell": {"a": 3.991, "c": 10.852}, "sites": [["Hf", "4e", 0, 0, 0.179], ["O", "2a", 0, 0, 0], ["N", "4d", 0, 0.5, 0.25]], "relaxed_in": "r²SCAN", "starting_structure": "a calculated one from the Open Quantum Materials Database"}, "values": {"electron_frohlich_coupling": 0.993, "electron_polaron_binding_meV": 93, "electron_polaron_mass_m_e": 0.49, "hole_frohlich_coupling": null, "hole_polaron_binding_meV": null, "hole_polaron_mass_m_e": null, "mean_longitudinal_polar_phonon_meV": 92}, "ground_state": {"method": "r²SCAN", "program": "dft", "energy_above_hull_meV_per_atom": 46, "magnetic_order": "none"}, "notes_on_the_results": {"notes": ["ε∞ is 4.94 and ε₀ is 12.1, and 1/ε∞ − 1/ε₀, as a mean over directions, is 0.117. The longitudinal polar modes that screen most lie between 75 and 114 meV.", "Electrons, at Γ: the conductivity mass is 0.38, and α uses ⟨√m⟩² = 0.49. Summed over the polar modes, α is 0.99, and with a mean phonon of 93 meV the length √(ħ/2mω) is 9.1 Å. The polaron is bound by 93.4 meV, and its mass is 0.49. With the band's anisotropy, the coupling is taken to add to the polaron's mass as α = 1.43 would in a round band. By direction and band, the masses run from about 0.24 to 5.8 or more, so one mass stands for them only roughly.", "Holes, at a point near k = (0.23, 0.23, 1): the conductivity mass is 0.65, and α uses ⟨√m⟩² = 0.91. Summed over the polar modes, α is 1.34, and with a mean phonon of 93 meV the length √(ħ/2mω) is 6.7 Å. The polaron is bound by 127 meV, and its mass is 0.97. With the band's anisotropy, the coupling is taken to add to the polaron's mass as α = 2.08 would in a round band. By direction and band, the masses run from about 0.31 to 23 or more, so one mass stands for them only roughly. None of these numbers for the holes counts as a value, since in r²SCAN another valley, or a flat stretch of the band, lies within 0.05 eV of their edge, and the model leaves that out.", "The remaining notes are on the crystal's structure and ground state.", "The crystal's relaxation began in space group C2/m with 5 atoms in the primitive cell, and ended within 0.03 Å of the higher symmetry of space group I4/mmm.", "The crystal lies 46 meV per atom above another structure of this formula, one from the Materials Project in space group P1."]}, "run_times": {"this_property": ["r²SCAN DFPT Γ-point phonons, permittivity and Born charges with their ground state (5 atoms, 200 k-points, 480-point k-mesh for the field's response in a reduced basis): 9.6 min on 4 vCPUs (AMD EPYC).", "r²SCAN single point with band energies, 5 runs (5 atoms, 128 k-points): from 3 s (bands at 8 k-points) to 7 s (bands at 49 k-points) on 4 vCPUs (AMD EPYC), summing to 23 s.", "Together these used 40 vCPU-minutes."]}}